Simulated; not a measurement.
{"formula": "Ba3S4I2", "space_group": "C2/c", "property": "refractive index and optical absorption", "method": {"name": "r²SCAN+rVV10 by independent particles, moved to HSE06's gap, without excitons, local fields, phonons or spin–orbit coupling", "program": "dft", "known_error": "In our tests on 54 crystals with direct gaps over 1.2 eV, it missed the refractive index measured below the gap by 3% on average, while Abbe numbers were about a quarter too high, and absorption near the edge was often only half the measured."}, "notes": ["Local fields, which are strong in a molecule or a molecular ion, would lower the index most along its bonds, and can halve the birefringence. If p, d or f levels of I form a band edge, spin–orbit coupling mixes them, which can brighten a weak or forbidden transition, though not one that parity forbids, and can shrink the spread between polarisations.", "The onsets share the error of HSE06's gap. In our tests on 150 semiconductors to which it gave 1 to 4 eV, HSE06 missed the measured gap by 0.3 eV on average, and was up to about 1 eV too narrow in ionic ones.", "Coordinates of k are in the reciprocal axes of the conventional cell.", "The remaining notes are on the crystal's structure and ground state.", "The gap in r²SCAN+rVV10 is typically 20 to 30% too narrow, by our tests."], "values": {"refractive_index_at_long_wavelengths": 2.11, "electronic_permittivity": 4.45, "refractive_index_at_589_nm": 2.19, "refractive_index_at_589_nm_by_polarisation": {"at 34° from c": 2.11, "at 46° from a": 2.23, "along b": 2.23}, "birefringence_at_long_wavelengths": 0.104, "birefringence_at_589_nm": 0.122, "abbe_number": 19, "onset_of_direct_absorption_at_1_per_μm_eV": 3.47, "onset_above_band_gap_eV": 0.22, "onset_of_direct_absorption_at_10_per_μm_eV": 4.8, "direct_absorption_at_589_nm_per_μm": 0, "efficiency_of_an_ideal_solar_cell_0.5_μm_thick_by_direct_absorption_percent": 1.5}, "structure": {"cell": {"a": 14.568, "b": 10.126, "c": 8.216, "beta": 101.91}, "sites": [["Ba", "4e", 0, 0.1776, 0.25], ["Ba", "8f", 0.1725, 0.4114, 0.7408], ["S", "8f", 0.0335, 0.4078, 0.9959], ["S", "8f", 0.2014, 0.2901, 0.4001], ["I", "8f", 0.1328, 0.0983, 0.9239]], "relaxed_in": "r²SCAN+rVV10", "starting_structure": "a calculated one from the Open Quantum Materials Database"}, "ground_state": {"method": "r²SCAN+rVV10", "program": "dft", "energy_above_hull_meV_per_atom": 0, "magnetic_order": "none"}, "notes_on_the_results": {"notes": ["Every transition is moved up by 0.80 eV, which makes the least direct gap 3.33 eV, as in HSE06. The band gap in HSE06 is 3.25 eV, and without phonons nothing is absorbed between the two.", "The transition across r²SCAN+rVV10's least direct gap, at the zone-boundary point k = (0.5, 0.5, −0.5), is weak: its Kane energy 2|p|²/m is 0.02 eV, as a mean over polarisations. The first transition at that point whose mean Kane energy is 1 eV or more lies 1.88 eV higher.", "Some polarisation reaches 1 per μm at 3.37 eV, and at 3.88 eV all of them do, a spread of 0.51 eV. The first polarisation lies at 44° from c and the last at 28° from a, 86° apart.", "Up to 10 eV, the mean ε₂, smoothed, has peaks of 1.1 at 4.2 eV, 6.3 at 5.5 eV and 7.6 at 7.6 eV."]}, "run_times": {"this_property": ["HSE06 single point with band energies (18 atoms, 18 k-points, bands at 4 k-points): 25 s on 32 vCPUs (AMD EPYC).", "r²SCAN+rVV10 single point with independent-particle optics (18 atoms, 30 k-points, 132 empty bands): 26 min on 4 vCPUs (AMD EPYC).", "r²SCAN+rVV10 single point with independent-particle optics (18 atoms, 30 k-points, 1 k-point for the optics, 72 empty bands): 22 s on 16 vCPUs (AMD EPYC).", "Together these used 2.0 vCPU-hours."]}}